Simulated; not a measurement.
{"molecule": "Cu(CO)", "what": "How carbonylcopper ionises, takes up an electron and breaks into ions, in the gas", "formula": "CCuO", "ligands": {"CO": "carbonyl"}, "about": "Each species is calculated as one molecule in vacuum, in its lowest form found. Molecules are chosen to fill series, and some have never been made.", "series": ["The ions of M(CO), in the gas", "The ions of CuL (L neutral), in the gas", "The ions of Cu(CO)ₙ, in the gas", "Ions by the loss of CO from M(CO), in the gas", "Ions by the loss of L from CuL (L neutral), in the gas", "Ions by the loss of CO from Cu(CO)ₙ, in the gas"], "method": {"program": "PySCF 2.15.1, with density fitting. Our own code converges most of its orbitals, by direct minimisation, moves the atoms, and does some of its sums in a faster order.", "structures": "Relaxed in ωB97X-D3(BJ) and def2-TZVP (def2-SVP on C and H past 12 atoms), with core potentials beyond Kr, and with diffuse s and p functions for an anion. Differences of its forces gave the harmonic vibrations. Hirshfeld's charges and spins rest on spherical, spin-restricted Hartree–Fock atoms in their ground configurations, with fractional fillings.", "search": "A neutral's shapes, conformers and spins were searched with the learned potential OrbMol-v2, and then with DFT. Each ion was relaxed in its likely spins, first in def2-SVP, from the neutral's structure, from forms that the potential proposed and, with up to 8 atoms, from stretched and bent ones. It's the lowest form that any start reached, even if its bonds changed. Other isomers weren't searched for, and may lie lower.", "energies": "Differences of single points on those structures, with all electrons and scalar relativity (X2C), in x2c-TZVPPall with diffuse s, p and d functions (on H, x2c-TZVPall with a diffuse s). Each electronic state is the lowest found in ωB97X-D3(BJ), and the other methods start from it. Open shells are unrestricted, and so is a singlet where that was found to lower it. The main method is ωB97M-V, whose VV10 term is added after convergence, and B2GP-PLYP is a double hybrid. Each species has the spin that is lowest in ωB97M-V, unless all three other functionals put another lower. PBE0, and r²SCAN more so, tend to spread a hole or an extra electron too widely, which makes such ions too stable. An anion counts only if it holds its electron, in ωB97M-V and at its own structure, since the energy of one that doesn't depends on the basis.", "CCSD(T)": "On BHandHLYP's determinant of the same state, in x2c-QZVPPall with diffuse s to f functions (on H, x2c-TZVPPall with diffuse s and p). The empty orbitals are cut to the natural ones with fillings over about 10⁻⁴, and MP2 adds the rest. The valence is correlated, with the outer core of groups 1 to 12 and the filled d shell of groups 13 and 14. It isn't extrapolated to a complete basis.", "shared_terms": "Every method's value includes the same spin–orbit shift, from two-component X2C with Boettger's screening, in a split-valence basis, with 30% exact and 70% non-collinear Slater exchange, whose spin part is scaled where a transition metal's spin would otherwise change. In tests that scaling itself lowered a state by up to 0.14 eV (2% of an ionisation energy), and which states had it isn't recorded. The shift can also miss much of a degenerate level's lowering, which matters most in small radicals of heavy metals. Adiabatic values and thresholds are for 0 K, with the same unscaled zero-point energies. Vertical ones have none. An affinity is positive where the anion lies below the neutral.", "neutrals_whose_search_was_refined_in_PBE0-D3(BJ)_in_dft": ["CO"]}, "checks_against_measurements": ["On 24 measured vertical ionisation energies of transition metals' compounds (d⁰ and d¹⁰ halides and oxides, metallocenes and two carbonyls), ωB97M-V is off by a mean of 0.22 eV (2.3%), which passes the limit of 5% that was set beforehand, as do its trends. It had no case like this one, so this counts as unchecked.", "On 23 measured adiabatic ionisation energies of transition metals' compounds (small oxides, carbonyls, Cp compounds and three monofluorides), ωB97M-V is off by a mean of 0.22 eV (2.9%), which passes the limit of 5% that was set beforehand, as do its trends. It had no case like this one, so this counts as unchecked.", "On 36 measured adiabatic electron affinities of transition metals' compounds (mostly oxides and carbonyls, with only two halides), ωB97M-V is off by a mean of 0.20 eV (9.8%), which passes the limit of 12% that was set beforehand, as do its trends. It had no case like this one, so this counts as unchecked.", "On 14 measured vertical detachment energies (two thirds of them of metal halides' closed-shell anions), ωB97M-V is off by a mean of 0.13 eV (2.7%), but that is too few to judge. It gave no value for 1 more. Its mean signed error is -2.0%, and its largest is 0.22 eV. Its differences between related molecules are 17% off, and 5 of the 5 that are clearly not zero have the right sign. The other methods' mean errors are PBE0-D3(BJ) 11.1% on 14, r²SCAN-D4 15.0% on 14, B2GP-PLYP-D3(BJ) 5.4% on 14, CCSD(T) 1.2% on 14.", "On 16 measured thresholds of dissociative ionisation (of halomethanes, three hydrides and three carbonyls), ωB97M-V is off by a mean of 0.25 eV (2.1%), which passes the limit of 3% that was set beforehand, as do its trends. It had no case like this one, so this counts as unchecked.", "Vertical affinities and the other thresholds have no check of their own."], "check_of_the_search": "120 of these molecules, of up to 25 atoms, were drawn at random and calculated again from other starts, with twice the search. Of 63 main-group ones, 59 kept their ionisation energies and adiabatic affinity within 0.05 eV (about 0.5% of an ionisation energy), and in 1 a value changed by over 0.2 eV or only one search found the ion. Of 57 with a transition metal, 54 kept their ionisation energies and adiabatic affinity within 0.05 eV (about 0.5% of an ionisation energy), and in none a value changed by over 0.2 eV or only one search found the ion.", "check_in_a_second_code": "Psi4 1.11 repeated ωB97M-V's single points for 56 small molecules drawn at random, from its own first guess and with no search for the electronic state. Of 99 adiabatic ionisation energies and affinities, 88 agree within 0.02 eV (about 0.2% of an ionisation energy, or 1% of an affinity), and 9 differ by over 0.1 eV. In 8 of those Psi4's total energies are the higher, as they would be if it stopped in a higher state. The median difference is 0.3 meV. ", "doubts": ["Some of these results are doubtful; see the notes after them."], "ionisation": {"vertical_ionisation_energy": {"eV": {"ωB97M-V": 6.69, "PBE0-D3(BJ)": 7.01, "r²SCAN-D4": 7.36, "B2GP-PLYP-D3(BJ)": 6.82, "CCSD(T)": 6.71}, "agreement": "They agree on its sign, and span 0.67 eV (10% of ωB97M-V's).", "of_which_eV": {"spin–orbit": 0.0}}, "adiabatic_ionisation_energy": {"eV": {"ωB97M-V": 6.44, "PBE0-D3(BJ)": 6.75, "r²SCAN-D4": 7.07, "B2GP-PLYP-D3(BJ)": 6.56, "CCSD(T)": 6.46}, "agreement": "They agree on its sign, and span 0.63 eV (10% of ωB97M-V's).", "of_which_eV": {"zero-point": 0.04, "spin–orbit": 0.0}}, "the_ion's_relaxation_from_the_neutral's_structure_in_ωB97M-V_eV": -0.29, "the_orbital_that_is_emptied_in_ωB97M-V": {"percent_on": {"Cu 4s": 62, "C 2p": 10, "C 2s": 8, "O 2p": 5, "beyond the free atoms' filled and partly filled shells": 13}, "rms_radius_Å": 1.9, "without_that_electron_it_is_a": "singlet"}}, "attachment": {"vertical_electron_affinity": {"eV": {"ωB97M-V": 0.54, "PBE0-D3(BJ)": 0.63, "r²SCAN-D4": 0.78, "B2GP-PLYP-D3(BJ)": 0.61, "CCSD(T)": 0.68}, "agreement": "They agree on its sign, and span 0.24 eV (44% of ωB97M-V's).", "of_which_eV": {"spin–orbit": 0.0}}, "adiabatic_electron_affinity": {"the_ion_is": "loosely held pieces", "eV": {"ωB97M-V": 0.82, "PBE0-D3(BJ)": 0.65, "r²SCAN-D4": 0.43, "B2GP-PLYP-D3(BJ)": 0.67, "CCSD(T)": 0.87}, "agreement": "They agree on its sign, and span 0.44 eV (54% of ωB97M-V's).", "of_which_eV": {"zero-point": 0.01, "spin–orbit": 0.0}}, "anion's_vertical_detachment_energy": {"the_ion_is": "loosely held pieces", "eV": {"ωB97M-V": 1.14, "PBE0-D3(BJ)": 1.16, "r²SCAN-D4": 1.35, "B2GP-PLYP-D3(BJ)": 1.1, "CCSD(T)": 1.27}, "agreement": "They agree on its sign, and span 0.25 eV (22% of ωB97M-V's).", "of_which_eV": {"spin–orbit": 0.0}}, "the_ion's_relaxation_from_the_neutral's_structure_in_ωB97M-V_eV": -0.27, "the_extra_electron's_orbital_in_the_relaxed_anion_in_ωB97M-V": {"percent_on": {"Cu 4s": 97}, "rms_radius_Å": 2.2, "without_that_electron_it_is_a": "doublet"}, "notes": ["Cu(CO)⁻ has 1 stretched or broken Cu–C bond (3.70 Å). Without the long bond, its pieces are Cu (Hirshfeld charge -0.89) and CO (Hirshfeld charge -0.11).", "A spectrum is unlikely to show the adiabatic value, since that form is so unlike the neutral, and a barrier may lie between them."]}, "breaking": {"a_threshold_is": "The least energy that an electron has to bring, for two parts at rest in their lowest forms. An ion can appear later than that, since no barrier or rate of breaking is calculated, and attachment happens only at the molecule's resonances, which aren't calculated either. A negative threshold means that the step gives out energy. To break a bond into neutrals or an ion pair, an electron usually has to excite the molecule first, which can take several eV more than the energy given. Only the breaks that are listed were calculated, and another, such as one within a ligand or the loss of H2 or HX, may need less.", "breaks": [{"parts": [{"species": "Cu", "name": "copper atom", "spins": {"Cu": "doublet", "Cu⁺": "singlet", "Cu⁻": "singlet"}, "in_ωB97M-V_eV": {"adiabatic ionisation energy": 7.7, "adiabatic electron affinity": 1.09}}, {"species": "CO", "name": "carbon monoxide", "spins": {"CO": "singlet", "CO⁺": "doublet"}, "in_ωB97M-V_eV": {"adiabatic ionisation energy": 14.21}, "notes": ["No form of CO⁻ was found that holds its electron and lies less than 1 eV above CO, in ωB97X-D3(BJ) and without zero-point energy."]}], "thresholds": [{"bond dissociation energy at 0 K": "Cu(CO) → Cu + CO", "eV": {"ωB97M-V": 0.33, "PBE0-D3(BJ)": 0.54, "r²SCAN-D4": 0.94, "B2GP-PLYP-D3(BJ)": 0.45, "CCSD(T)": 0.43}, "agreement": "They agree on its sign, and span 0.61 eV (185% of ωB97M-V's).", "of_which_eV": {"zero-point": -0.02, "spin–orbit": 0.0}}, {"dissociative ionisation": "e⁻ + Cu(CO) → Cu⁺ + CO + 2 e⁻", "eV": {"ωB97M-V": 8.03, "PBE0-D3(BJ)": 8.53, "r²SCAN-D4": 9.22, "B2GP-PLYP-D3(BJ)": 8.28, "CCSD(T)": 8.17}, "agreement": "They agree on its sign, and span 1.19 eV (15% of ωB97M-V's).", "of_which_eV": {"zero-point": -0.02, "spin–orbit": 0.0}, "dissociation_energy_of_Cu(CO)⁺_into_these_in_ωB97M-V_eV": 1.59}, {"dissociative ionisation": "e⁻ + Cu(CO) → Cu + CO⁺ + 2 e⁻", "eV": {"ωB97M-V": 14.54, "PBE0-D3(BJ)": 14.52, "r²SCAN-D4": 14.78, "B2GP-PLYP-D3(BJ)": 14.48, "CCSD(T)": 14.43}, "agreement": "They agree on its sign, and span 0.35 eV (2% of ωB97M-V's).", "of_which_eV": {"zero-point": -0.02, "spin–orbit": 0.0}, "dissociation_energy_of_Cu(CO)⁺_into_these_in_ωB97M-V_eV": 8.11}, {"dissociative attachment": "e⁻ + Cu(CO) → Cu⁻ + CO", "eV": {"ωB97M-V": -0.76, "PBE0-D3(BJ)": -0.55, "r²SCAN-D4": -0.3, "B2GP-PLYP-D3(BJ)": -0.61, "CCSD(T)": -0.81}, "agreement": "They agree on its sign, and span 0.51 eV (67% of ωB97M-V's).", "of_which_eV": {"zero-point": -0.02, "spin–orbit": 0.0}, "dissociation_energy_of_Cu(CO)⁻_into_these_in_ωB97M-V_eV": 0.06}, {"ion pair": "e⁻ + Cu(CO) → Cu⁻ + CO⁺ + e⁻", "eV": {"ωB97M-V": 13.45, "PBE0-D3(BJ)": 13.43, "r²SCAN-D4": 13.54, "B2GP-PLYP-D3(BJ)": 13.41, "CCSD(T)": 13.19}, "agreement": "They agree on its sign, and span 0.35 eV (3% of ωB97M-V's).", "of_which_eV": {"zero-point": -0.02, "spin–orbit": 0.0}}]}], "notes": ["In ωB97M-V the lowest dissociative ionisation here is e⁻ + Cu(CO) → Cu⁺ + CO + 2 e⁻, at 8.03 eV. It's the lowest in the other methods too."]}, "structures": [{"species": "Cu(CO)", "spin": "doublet", "⟨S²⟩_in_ωB97M-V": 0.75, "starts_relaxed": {"by the learned potential": 8, "by DFT": 5}, "in_ωB97X-D3(BJ)": {"parts": [{"part": "Cu", "count": 1, "Hirshfeld_charge_e": 0.06, "Hirshfeld_spin": 0.79}, {"part": "CO", "count": 1, "distances_Å": {"Cu–C": 1.976}, "Hirshfeld_charge_e": -0.06, "Hirshfeld_spin": 0.21}], "zero_point_energy_eV": 0.16, "harmonic_wavenumbers_cm⁻¹": "186 278 2111", "atoms_Å": "Cu 0.000 0.000 0.000; C -1.779 0.433 0.743; O -2.315 0.861 1.646"}}, {"species": "Cu(CO)⁺", "spin": "singlet", "starts_relaxed": {"by the learned potential": 18, "by DFT": 5}, "in_ωB97X-D3(BJ)": {"parts": [{"part": "Cu", "count": 1, "Hirshfeld_charge_e": 0.78}, {"part": "CO", "count": 1, "distances_Å": {"Cu–C": 1.926}, "Hirshfeld_charge_e": 0.22}], "zero_point_energy_eV": 0.202, "harmonic_wavenumbers_cm⁻¹": "285 286 341 2354", "atoms_Å": "Cu 0.000 0.000 0.000; C -1.295 0.686 1.249; O -2.044 1.082 1.972"}}, {"species": "Cu(CO)⁻", "spin": "singlet", "spins_relaxed": ["singlet", "triplet"], "electronic_energies_of_other_low_spins_over_this_one_eV": {"triplet": {"ωB97M-V": 0.56, "PBE0-D3(BJ)": 0.29, "r²SCAN-D4": -0.06, "B2GP-PLYP-D3(BJ)": 0.44}}, "starts_relaxed": {"by the learned potential": 28, "by DFT": 10}, "in_ωB97X-D3(BJ)": {"parts": [{"part": "Cu", "count": 1, "Hirshfeld_charge_e": -0.89}, {"part": "CO", "count": 1, "distances_Å": {"Cu–C": 3.7}, "Hirshfeld_charge_e": -0.11}], "zero_point_energy_eV": 0.145, "harmonic_wavenumbers_cm⁻¹": "20 119 2197", "atoms_Å": "Cu 0.000 0.000 0.000; C 3.268 1.485 0.897; O 3.964 0.694 0.490"}}], "notes_on_the_results": {"doubts": ["The methods disagree on the spin of Cu(CO)⁻: the triplet is lower in r²SCAN-D4, by up to 0.06 eV. The relaxed Cu(CO)⁻ is taken as the singlet in every method.", "In the reference determinant of CCSD(T), Cu(CO)⁻ at the neutral's structure is a mixture of spins (⟨S²⟩ is 0.34, against 0.00 for a pure singlet), which makes CCSD(T) less sure.", "In r²SCAN-D4 the vertical affinity is above the adiabatic one, by up to 0.36 eV in electronic energy, which a method's own lowest structures and states couldn't give. These are single points on ωB97X-D3(BJ)'s, so at least one of the two values is poor there."]}, "run_times": ["search over shapes, conformers and spins, with the learned potential OrbMol-v2 (3 atoms): 13 s on 4 vCPUs (AMD EPYC).", "ωB97X-D3(BJ) relaxations of a neutral species, with its vibrations, and its single points in four functionals and with spin–orbit coupling, and its ions at that structure, its Hartree–Fock orbitals and its dipole in small fields, in PySCF, 3 runs (1 to 3 atoms): 21 to 272 s each on 4 vCPUs (AMD EPYC).", "CCSD(T) in a quadruple-zeta basis, in PySCF, 6 runs (3 atoms): 33 to 184 s each on 8 vCPUs (AMD EPYC).", "search over the ions' shapes, conformers and spins, with the learned potential OrbMol-v2 (3 atoms): 24 s on 4 vCPUs (AMD EPYC).", "ωB97X-D3(BJ) relaxations of a cation, with its vibrations, and its single points in four functionals and with spin–orbit coupling, in PySCF, 3 runs (1 to 3 atoms): 14 to 78 s each on 4 vCPUs (AMD EPYC).", "ωB97X-D3(BJ) relaxations of an anion, with its vibrations, and its single points in four functionals and with spin–orbit coupling, in PySCF, 2 runs (1 to 3 atoms): 33 to 272 s each on 4 vCPUs (AMD EPYC, Intel Xeon).", "CCSD(T) in a quadruple-zeta basis, in PySCF, 5 runs (1 to 2 atoms): 7 to 32 s each on 4 vCPUs (AMD EPYC).", "ωB97X-D3(BJ) relaxations of an anion, in PySCF (2 atoms): 14 s on 4 vCPUs (AMD EPYC).", "a repeat of two charges' ωB97M-V single points, for the orbital between them, in PySCF (3 atoms): 55 s on 4 vCPUs (Intel Xeon)."]}